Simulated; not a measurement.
{"formula": "Sn2TeSe6", "space_group": "C2/m", "property": "point defect", "of": {"defect": "N on Se's site", "site": ["Se", "4i", 0.1725, 0, 0.0898]}, "method": {"name": "r²SCAN+rVV10 supercell at one k-point, searched from several starting structures in PBEsol, corrected for its size, and set against HSE06's band edges", "program": "VASP 6.6.1, with our DFT code for the band edges and the permittivity, and pydefect 0.10.1 for the correction", "known_error": "Twenty-four acceptors' levels were 0.26 eV from measured ones on average, and mostly too deep; formation energies were 0.5 eV off for Schottky and Frenkel pairs, nearly all in halides, and a like calculation of neutral oxygen vacancies was 0.8 eV off."}, "notes": ["Charges from +3 to −1 were calculated, in a supercell of 54 atoms whose images lie 11.6 Å apart. There, at one mean-value k-point, away from Γ, VASP relaxed 18 defect structures with PBEsol, and then, with r²SCAN+rVV10, the best at each charge that the defect held. A relaxation stops, often at its first step in the second functional, once it is predicted to gain under 4 meV more in the first or 8 meV in the second, and that gain is counted. One that runs out of steps may have up to 50 meV left. The size correction (after Kumagai and Oba) uses a static permittivity of 9 to 66 by axis. Of three sites it is on the one that is lowest at a charge of −1, by 0.05 and 0.10 eV in PBEsol. Its other charges were started only there, and on another site its levels may differ.", "N₂ is taken as no richer than at 1000 K and 1 bar, and all else is at 0 K.", "Only the nearest neighbours are listed, so longer bonds may be left out."], "caution": "Some of these results are doubtful; see the notes after them.", "structure": {"cell": {"a": 16.674, "b": 3.864, "c": 7.734, "beta": 103.06}, "sites": [["Sn", "4i", 0.3327, 0, 0.6649], ["Te", "2a", 0, 0, 0], ["Se", "4i", 0.1725, 0, 0.0898], ["Se", "4i", 0.166, 0, 0.5824], ["Se", "4i", 0.5002, 0, 0.7376]], "relaxed_in": "r²SCAN+rVV10", "starting_structure": "a calculated one from the Alexandria database"}, "values": {"host_band_gap_eV": 0.59, "stable_charges": null, "transition_levels": [{"charges": "0/-1", "above_valence_band_eV": 0.01, "below_conduction_band_eV": 0.58, "kind": "shallow acceptor"}], "formation_energy_with_fermi_level_at_valence_band_top_eV": {"+3": null, "0": 3.6, "-1": 3.61}, "formation_energy_with_fermi_level_in_mid_gap_eV": 3.32, "growth_for_these_energies": {"favours_the_defect": "most", "chemical_potentials_from_elements_at_0_K_eV": {"N": -1.03, "Se": -0.02}, "in_equilibrium_with": ["the phases into which the crystal would decompose, in its place", "N₂ gas at 1000 K and 1 bar", "elemental Te", "solid TeSe₂ from the Materials Project"]}}, "ground_state": {"method": "r²SCAN+rVV10", "program": "our DFT code", "energy_above_hull_meV_per_atom": 8, "magnetic_order": "none"}, "notes_on_the_results": {"notes": ["Aligned by the mean electrostatic potential, HSE06's valence-band top lies 0.12 eV below r²SCAN+rVV10's, and its conduction-band bottom 0.16 eV above r²SCAN+rVV10's, whose gap is 0.31 eV with the supercell's settings. These values leave out spin–orbit coupling, which hardly changes the ground state's gap. Unless it is said below, a deep level stays put while those edges move, so its depth changes by that edge's shift.", "The level (0/−1) is shallow: no deeper state of its hole was found by a search that began in PBEsol, and a hydrogen-like model with a calculated band mass of 0.55 free-electron masses binds it by roughly 0.01 eV. It isn't known whether the defect can turn positive.", "At a charge of −1, it has 1 Te at 2.06 Å and 2 Sn at 2.18 Å, where Se had 2 Sn at 2.72 Å and 1 Te at 2.80 Å, and lies 0.9 Å off the site.", "At a charge of +3 it or the atoms near it can rearrange, but the best such structure that was found didn't come out stable: it has 1 Se at 1.80 Å, 2 Sn at 2.24 to 2.31 Å and 1 Te at 2.73 Å, where Se had 2 Sn at 2.72 Å and 1 Te at 2.80 Å, and lies 0.7 Å off the site, and one Se atom has moved 2.6 Å towards the defect's site, and two Se have formed a bond of 2.50 Å.", "These energies put the crystal 8 meV per atom above its competing phases of other formulas, which is within the functional's error, so it is taken as level with them, which narrows the chemical potentials' range or fixes them.", "Where this defect's charge is +3, +2 or +1, an atom has left its site, or a carrier lies some way off, so the defect has no clear centre. The size correction's point charge is then put at whichever of several places, among the defect's parts, makes the correction largest. One point charge describes so extended a defect only roughly, so those energies and their levels are less sure.", "With the Fermi level at the valence-band top, the formation energy is 3.97 eV at a charge of +2 and 4.35 eV at +1. By these runs those charges are never stable, and in a larger cell the defect may not keep them.", "At one or more charges, the potentials at the distant atoms, on which the correction for the supercell's size is aligned, disagree among themselves. So that correction is unusually uncertain there, and the values that it's likeliest to spoil aren't given.", "With two or more holes, this defect may have a lower structure than the search found, since the atoms around it can then bond or move in more ways than were tried. So the values that this is likeliest to change aren't given, and the others are for the structures that were found.", "The remaining notes are on the crystal's structure and ground state.", "In r²SCAN+rVV10, a gap as narrow as this crystal's is often half the real one, or less."]}, "run_times": {"this_property": ["Our DFT code, r²SCAN single point, 2 runs (9 atoms): 8 s (36 k-points) and 15 s (160 k-points) on 4 vCPUs (AMD EPYC).", "Our DFT code, r²SCAN single point with band energies (9 atoms, 96 k-points, bands at 170 k-points): 19 s on 16 vCPUs (AMD EPYC).", "Our DFT code, r²SCAN single point with band energies (9 atoms, 96 k-points, bands at 53 k-points): 19 s on 4 vCPUs (AMD EPYC).", "Our DFT code, HSE06 single point with band energies (9 atoms, 80 k-points, bands at 6 k-points): 4.0 min on 16 vCPUs (Intel Xeon).", "Our DFT code, r²SCAN single point with band energies (9 atoms, 96 k-points, bands at 4 k-points): 20 s on 4 vCPUs (Intel Xeon).", "Our DFT code, r²SCAN DFPT Γ-point phonons, permittivity and Born charges with their ground state (9 atoms, 96 k-points, 288-point k-mesh for the density and further k-points of its own for the field's response): 4.3 min on 16 vCPUs (Intel Xeon).", "pydefect, finite-size charge corrections, 22 runs: 2 to 4 s each on 4 vCPUs, summing to 51 s.", "Its runs, timed or not, include those on the perfect crystal, and any on an element, but not those behind its hull of competing phases."]}}